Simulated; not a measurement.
{"formula": "Bi(HSeO3)(SeO3)", "space_group": "Cmc2_1", "property": "refractive index and optical absorption", "method": {"name": "r²SCAN+rVV10 by independent particles, moved to HSE06's gap, without excitons, local fields, phonons or spin–orbit coupling", "program": "dft", "known_error": "In our tests on 54 crystals with direct gaps over 1.2 eV, it missed the refractive index measured below the gap by 3% on average, while Abbe numbers were about a quarter too high, and absorption near the edge was often only half the measured."}, "notes": ["Local fields would lower the index and the absorption most for light polarised perpendicular to its layers. In our tests on four layered semiconductors, that index less the one within the layers was 0.2 to 0.6 too high, so a large birefringence may be half the real one, and a small one many times too small or of the wrong sign. If p, d or f levels of Bi form a band edge, spin–orbit coupling mixes them, which can brighten a weak or forbidden transition, though not one that parity forbids, and can shrink the spread between polarisations.", "The onsets share the error of HSE06's gap. In our tests on 56 compounds of Tl, Pb or Bi, HSE06 without spin–orbit coupling missed the measured gap by 0.5 eV on average, and was usually too wide.", "The remaining notes are on the crystal's structure and ground state.", "Without spin–orbit coupling, a wide gap in r²SCAN+rVV10 of an oxide of Bi is typically within about 10% of the measured edge of absorption.", "With spin–orbit coupling a gap in r²SCAN+rVV10 is usually too narrow, so it needn't be nearer the real one than the gap without."], "caution": "Some of these results are doubtful; see the notes after them.", "structure": {"cell": {"a": 5.704, "b": 6.706, "c": 17.17}, "sites": [["Bi", "4a", 0, -0.0634, 0], ["H", "4a", 0, 0.2844, 0.2859], ["Se", "4a", 0, 0.3576, 0.1072], ["Se", "4a", 0, 0.5528, 0.3684], ["O", "4a", 0, 0.2602, 0.0119], ["O", "4a", 0, 0.4268, 0.2756], ["O", "8b", 0.2289, 0.4317, 0.4084], ["O", "8b", 0.2296, 0.4848, 0.5952]], "relaxed_in": "r²SCAN+rVV10", "starting_structure": "a calculated one from the Materials Cloud three-dimensional crystals database, as copied in the data set Massive Atomic Diversity"}, "values": {"refractive_index_at_long_wavelengths": 1.86, "electronic_permittivity": 3.47, "refractive_index_at_589_nm": 1.9, "refractive_index_at_589_nm_by_polarisation": {"along a": 1.98, "along b": 1.84, "along c": 1.89}, "birefringence_at_long_wavelengths": 0.129, "birefringence_at_589_nm": 0.142, "abbe_number": 30, "onset_of_direct_absorption_at_1_per_μm_eV": 5.25, "onset_above_band_gap_eV": 0.17, "onset_of_direct_absorption_at_10_per_μm_eV": 5.52, "direct_absorption_at_589_nm_per_μm": 0, "efficiency_of_an_ideal_solar_cell_0.5_μm_thick_by_direct_absorption_percent": 0.0}, "ground_state": {"method": "r²SCAN+rVV10", "program": "dft", "energy_above_hull_meV_per_atom": 49, "magnetic_order": "none"}, "notes_on_the_results": {"notes": ["Every transition is moved up by 0.96 eV, which makes the least direct gap 5.22 eV, as in HSE06. The band gap in HSE06 is 5.08 eV, and without phonons nothing is absorbed between the two.", "The transition across r²SCAN+rVV10's least direct gap, at Γ, is weak: its Kane energy 2|p|²/m is 0.45 eV, as a mean over polarisations (0.00 along a, 0.00 along b and 1.4 along c). The first transition at that point whose mean Kane energy is 1 eV or more lies 0.90 eV higher.", "Some polarisation reaches 1 per μm at 5.22 eV, and at 5.31 eV all of them do, a spread of 0.10 eV. By axis, it is first reached at 5.31 eV along a, 5.27 eV along b and 5.22 eV along c.", "Up to 12 eV, the mean ε₂, smoothed by 0.1 eV, has a peak of 5.9 at 6.9 eV.", "Spin–orbit coupling, which is left out, narrows the least direct gap by 0.57 eV, and may move the onsets by as much.", "The remaining notes are on the crystal's structure and ground state.", "The crystal's relaxation moved far from the starting structure.", "Another structure of this formula, in space group Cc, lies 22 meV per atom below the crystal."]}, "run_times": {"this_property": ["HSE06 single point with band energies (20 atoms, 30 k-points, bands at 5 k-points): 28 s on 16 vCPUs (AMD EPYC).", "r²SCAN+rVV10 single point with independent-particle optics (20 atoms, 50 k-points, 151 bands, k·p interpolation between the k-points): 1.7 min on 4 vCPUs (AMD EPYC).", "r²SCAN+rVV10 single point with independent-particle optics (20 atoms, 50 k-points, 1 k-point for the optics, 38 empty bands): 52 s on 4 vCPUs (AMD EPYC).", "Together these used 18 vCPU-minutes."]}}